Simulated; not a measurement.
{"fragment": "Ni(dmap)2", "formula": "NiC10H24N2O2", "abbreviations": {"dmap": "1-dimethylamino-2-propoxide, C5H12NO"}, "face": "NiAl(110)", "about": "Part of a network of reactions for the thermal atomic layer deposition of NiAl on itself. The slab was cut from the crystal at rev-vdW-DF2's lattice (a = 2.881 Å), and is 6.2 Å thick, with its lowest 50% of atoms held and Al and Ni outermost. In rev-vdW-DF2 it had the lowest surface energy of 8 endings of 5 low-index faces that aren't polar, each in its smallest cell, at chemical potentials midway between those of the film's equilibria with its two neighbouring solids. In rev-vdW-DF2's tests of this slab with Cl, CO and an adatom, a finer k-mesh than the energies' moved an energy of adsorption by up to 0.02 eV (1.2%), a wider cell (where the site was the same) by 0.01 eV (1.1%), and more held layers by 0.04 eV (2.9%), where the percentages are of those energies' mean size.", "method": "Plane-wave PAW DFT. rev-vdW-DF2 made the structures and vibrations, from starts that learned potentials proposed, and r²SCAN+rVV10, optB88-vdW and RPBE are single points on those structures. optB88-vdW is close kin to rev-vdW-DF2, so their agreement shows little, and RPBE has no dispersion, so it binds large fragments too weakly. A star marks what is adsorbed. Each fragment is alone in its cell on a clean face, where a film that grows is crowded and rough. Energies are electronic, with no zero-point energy unless they say so. The slab is Al56Ni56, with its lowest 56 atoms held, in a cell of 1.64 nm² by 27.5 Å, with a dipole correction. Its k-mesh is 2×2 shifted for structures and 3×3 for energies, which are extrapolated from a Gaussian smearing of 0.2 eV. Each energy had a search for lower electronic states. rev-vdW-DF2's also tested for a magnet, and the other methods have spin only where it found one. Free molecules and solids were relaxed in rev-vdW-DF2 too, in cells and meshes of their own, and each method has one cutoff for them and the slab. Atoms count as bonded within 1.22 times the sum of their covalent radii plus 0.1 Å, and hollows of different stacking aren't told apart. Wavenumbers are with the slab held still, so by the reduced mass the stretch of a bond to one of its atoms is too low, by up to about half where that atom is much the lighter.", "search": "The learned potential PET-MAD relaxed 112 starts, which were made by bringing the free molecule down onto the face, so a form that lies behind a barrier isn't among them. It then tried 96 changes to the lowest. Another learned potential relaxed 144 more starts. DFT relaxed 5 of the proposed structures. Its state came from none of those searches' starts, but from a second search or a saddle's descent. Its metal stayed off the slab. ", "known_errors": ["Against 9 binding energies of H, O and small molecules on Ru, Rh and Ir, derived from measurements, the mean absolute error was 0.33 eV (29% of the mean size) in rev-vdW-DF2, 0.49 (43%) in r²SCAN+rVV10, 0.33 (29%) in optB88-vdW and 0.29 (25%) in RPBE. In rev-vdW-DF2, all of them were too strong. RPBE's error is mostly that of NH₃ and two alkanes, which it binds too weakly or not at all. In rev-vdW-DF2, 7 differences between them of over 0.2 eV (0.61 on average) were 25% off, and 100% had the right sign. So rev-vdW-DF2 missed our pass mark (0.2 eV and 25%, with differences under 50% off and 85% right in sign). Trends between faces are barely tested. No measured case had a halogen, a precursor or a large ligand, or was on Mo or a compound.", "In all 26 whole reactions that were checked against tabulated enthalpies (of metal halides, carbonyls and RuO₄), all four methods put the way from the gaseous precursor to the film too far uphill, by a mean 1.6 to 1.9 eV a molecule (47% to 57% of the mean size). Their spread doesn't show this error, and how it's shared among the steps is unknown.", "A random 75 early fragments were searched again, about three times as hard and from another seed. In rev-vdW-DF2 that found a state over 0.1 eV lower (3% of a mean formation energy) in 6 of them, by at most 0.8 eV. The larger ones among them had had about 50 to 65 starts on PET-MAD, where later ones have 112."], "adsorption_energy_eV": {"reaction": "Ni(dmap)2(g) → Ni(dmap)2*", "rev-vdW-DF2": -2.03, "r²SCAN+rVV10": -2.5, "optB88-vdW": -2.34, "RPBE": -0.29, "range": "2.21 eV, 123% of their mean size (0.47 eV without RPBE)", "signs": "agree"}, "formation_energy_eV": {"reaction": "Ni(solid) + 10 CH4(g) + 2 H2O(g) + 2 NH3(g) → Ni(dmap)2* + 13 H2(g)", "rev-vdW-DF2": 7.79, "r²SCAN+rVV10": 8.32, "optB88-vdW": 7.22, "RPBE": 12.29, "range": "5.07 eV, 57% of their mean size (1.10 eV without RPBE)", "signs": "agree"}, "desorption": {"about": "Whole, by detailed balance with an ideal gas, assuming that every collision sticks with no barrier, on 15 sites a nm². It may react sooner. The adsorbate's atoms vibrate harmonically on a rigid slab, with imaginary modes and those under 50 cm⁻¹ raised to that, which understates the entropy of what is loosely bound.", "°C": [200, 300, 400], "rev-vdW-DF2_zero_point_change_on_adsorbing_eV": -0.0, "free_energy_of_adsorption_at_10_Pa_eV": {"rev-vdW-DF2": [-0.65, -0.38, -0.11], "r²SCAN+rVV10": [-1.12, -0.85, -0.57], "optB88-vdW": [-0.96, -0.69, -0.41]}, "log10_rate_constant_per_s": {"rev-vdW-DF2": [-3.3, 0.3, 2.8], "r²SCAN+rVV10": [-8.2, -3.8, -0.7], "optB88-vdW": [-6.5, -2.4, 0.5], "range": [4.9, 4.1, 3.5]}, "unbound_at_this_structure_or_too_weakly_bound_for_a_rate_in": ["RPBE"]}, "in_rev-vdW-DF2": {"bonded": "O to 1 Al (×2)", "bonds_to_the_slab_Å": {"O8–Al(s)": [1.83], "O27–Al(s)": [1.83]}, "own_bonds_Å": {"C2–C6": 1.52, "Ni1–O8": 2.0, "C6–O8": 1.43, "C6–C9": 1.52, "Ni1–N12": 2.2, "C9–N12": 1.49, "N12–C13": 1.48, "N12–C17": 1.48, "C21–C25": 1.52, "Ni1–O27": 2.02, "C25–O27": 1.43, "C25–C28": 1.52, "Ni1–N31": 2.15, "C28–N31": 1.49, "N31–C32": 1.48, "N31–C36": 1.48}, "bader_charge_e": -0.77, "bader_charges_e": {"Ni1": 0.74, "C2": 0.02, "C6": 0.5, "O8": -1.27, "C9": 0.28, "N12": -0.93, "C13": 0.31, "C17": 0.3, "C21": 0.02, "C25": 0.5, "O27": -1.27, "C28": 0.28, "N31": -0.93, "C32": 0.3, "C36": 0.31}, "work_function_eV": {"clean": 4.87, "with_it": 3.29}, "moment_of_the_cell_μB": 1.22, "largest_move_of_a_slab_atom_Å": 0.22, "wavenumbers_cm-1": "39 46 55 56 74 81 83 101 110 140 141 156 171 177 178 192 218 221 245 251 259 281 286 287 317 330 348 352 375 401 411 440 447 471 492 513 525 658 665 789 793 850 854 904 905 933 938 970 973 990 997 1035 1038 1059 1061 1074 1077 1109 1111 1151 1155 1165 1167 1211 1217 1267 1269 1290 1294 1326 1330 1341 1343 1363 1367 1380 1386 1401 1406 1414 1422 1423 1424 1428 1430 1433 1436 1443 1446 1451 1453 1460 1472 2797 2814 2879 2882 2886 2887 2896 2899 2927 2932 2934 2935 2987 2989 2999 3004 3008 3009 3019 3030 3031 3036 3067 3080", "poses_and_their_eV_above_it_on_the_structures_mesh": [["O to 1 Al (×2)", 0.0], ["O to 1 Al", 0.5], ["O to 1 Al", 0.53], ["O to 1 Al", 0.56]], "structure_Å": "Ni1 0.00 0.00 2.85; C2 -0.31 -3.19 3.99; H3 0.38 -3.90 3.51; H4 0.30 -2.43 4.49; H5 -0.91 -3.73 4.74; C6 -1.20 -2.57 2.92; H7 -1.66 -3.41 2.35; O8 -0.40 -1.78 2.03; C9 -2.35 -1.67 3.36; H10 -3.03 -2.18 4.07; H11 -2.93 -1.44 2.45; N12 -1.88 -0.38 3.93; C13 -1.74 -0.52 5.40; H14 -0.90 -1.18 5.65; H15 -1.58 0.46 5.85; H16 -2.67 -0.94 5.83; C17 -2.91 0.65 3.68; H18 -3.04 0.78 2.60; H19 -2.61 1.61 4.12; H20 -3.89 0.35 4.12; C21 3.24 -0.53 3.98; H22 3.79 -1.36 3.50; H23 3.90 -0.06 4.72; H24 2.37 -0.97 4.49; C25 2.81 0.46 2.91; H26 3.73 0.71 2.32; O27 1.85 -0.14 2.05; C28 2.22 1.80 3.34; H29 2.89 2.34 4.04; H30 2.13 2.40 2.42; N31 0.85 1.67 3.92; C32 0.13 2.94 3.71; H33 0.03 3.14 2.64; H34 0.68 3.79 4.17; H35 -0.87 2.88 4.16; C36 0.97 1.45 5.38; H37 1.63 2.22 5.82; H38 1.38 0.46 5.60; H39 -0.01 1.54 5.84; Al(s) -0.46 -1.87 0.20; Al(s) 1.94 -0.17 0.22"}, "run_times": ["a search for a fragment's poses with the learned potential PET-MAD (151 atoms): 1,405 s on 16 vCPUs (AMD EPYC).", "relaxations with a learned potential, and not DFT (151 atoms): 25 s on one shared H100.", "rev-vdW-DF2 relaxation of a slab, 6 runs (112 to 151 atoms): 39 to 607 s each on 16 vCPUs (AMD EPYC).", "rev-vdW-DF2 single point on a slab, with a search for lower electronic states, 2 runs (112 atoms): 33 to 406 s each on 16 vCPUs (AMD EPYC).", "r²SCAN+rVV10 single point on a slab, with a search for lower electronic states (112 atoms): 213 s on 16 vCPUs (AMD EPYC).", "optB88-vdW single point on a slab, with a search for lower electronic states (112 atoms): 73 s on 16 vCPUs (AMD EPYC).", "RPBE single point on a slab, with a search for lower electronic states (112 atoms): 48 s on 16 vCPUs (AMD EPYC).", "rev-vdW-DF2 single point on a slab, with a search for lower electronic states (151 atoms): 391 s on 32 vCPUs (AMD EPYC).", "rev-vdW-DF2 force constants of an adsorbate by finite differences in the DFT code, 7 runs (151 atoms): 2,167 to 3,786 s each on 16 vCPUs (AMD EPYC).", "r²SCAN+rVV10 single point on a slab, with a search for lower electronic states (151 atoms): 460 s on 32 vCPUs (AMD EPYC).", "optB88-vdW single point on a slab, with a search for lower electronic states (151 atoms): 667 s on 32 vCPUs (Intel Xeon).", "RPBE single point on a slab, with a search for lower electronic states (151 atoms): 200 s on 32 vCPUs (Intel Xeon)."]}